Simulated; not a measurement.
{"formula": "Na2Hg2OsO6", "space_group": "C2/m", "property": "effective masses", "method": {"name": "r²SCAN without spin–orbit coupling or phonons, as the bare bands' conductivity masses, averaged over each edge's carriers at 300 K", "program": "The DFT code and BoltzTraP2 26.3.1", "known_error": "We have no test on the edges of a gap that may lie between d levels, whose masses depend strongly on the functional."}, "notes": ["A carrier's mass is the harmonic mean over directions.", "The distance to the next band is the least at one k-point, among the states within 0.1 eV of the edge.", "Spin–orbit coupling on its heavy atoms can change the masses markedly.", "Values are capped at 50 mₑ. A heavier mass is only rough, and the interpolation's noise can make it far too light.", "Coordinates of k are in the reciprocal axes of the conventional cell."], "caution": "Some of these results are doubtful; see the notes after them.", "structure": {"cell": {"a": 5.592, "b": 10.378, "c": 6.515, "beta": 111.37}, "sites": [["Na", "4g", 0, 0.3303, 0], ["Hg", "4h", 0, 0.1391, 0.5], ["Os", "2a", 0, 0, 0], ["O", "4i", 0.3328, 0, 0.1534], ["O", "8j", 0.0527, 0.147, 0.8187]], "relaxed_in": "r²SCAN", "starting_structure": "a calculated one from the Alexandria database"}, "values": {"electron_mass_mₑ": 2.9, "electron_masses_by_direction_mₑ": {"at 2° from [101]": 1.9, "along b": 3.6, "at 8° from [10−1]": 4.2}, "electron_density_of_states_mass_mₑ": 5.5, "effective_density_of_conduction_states_at_300_K_per_cm3": 3.2e+20, "conduction_bottom_at": "zone-boundary point k = (0.5, 0.5, 0)", "distance_to_the_next_conduction_band_eV": 0.02, "hole_mass_mₑ": 1.7, "hole_masses_by_direction_mₑ": {"along c": 0.58, "along b": 21, "normal to the bc plane": "over 50"}, "hole_density_of_states_mass_mₑ": 8.0, "effective_density_of_valence_states_at_300_K_per_cm3": 5.7e+20, "valence_top_at": "near k = (0.2, 1, −0.51)", "distance_to_the_next_valence_band_eV": 1.35}, "ground_state": {"method": "r²SCAN", "program": "dft", "energy_above_hull_meV_per_atom": 36, "magnetic_order": "none"}, "notes_on_the_results": {"notes": ["Holes, whose edge lies at a point near k = (0.2, 1, −0.51): 0.58 mₑ along c, 20.7 along b and 76 normal to the bc plane, with a harmonic mean of 1.68. Their density-of-states mass, with all bands and valleys, is 8.00 mₑ. At the edge's own wavevector, the next band lies 1.43 eV lower. Among the states within 0.1 eV of the edge, that vertical distance falls to about 1.35 eV.", "HSE06 puts the conduction bottom at zone-boundary point k = (0, 1, 0.5), so the electrons' masses may differ from these.", "HSE06 puts the valence top at zone-boundary point k = (0, 1, 0.5), so the holes' masses may differ from these.", "The gap of these bands, 0.98 eV, is well under HSE06's with spin–orbit coupling, 2.21, but HSE06 can overstate the gaps of such compounds, so either may be the nearer.", "The remaining notes are on the crystal's structure and ground state.", "At its size, the gap in r²SCAN is typically 20 to 40% too narrow, by our tests, and can be under half the real one."]}, "run_times": {"this_property": ["r²SCAN single point with band energies, 5 runs (11 atoms, 4×4×4 k-mesh): from 8 s (bands at 110 k-points) to 14 s (bands at 320 k-points) on 16 vCPUs (Intel Xeon), summing to 57 s.", "r²SCAN single point with band energies (11 atoms, 4×4×4 k-mesh, bands at 1 k-point): 5 s on 4 vCPUs (AMD EPYC).", "BoltzTraP2, band interpolation and Boltzmann transport (11 atoms, 3 bands, 630 irreducible k-points): 7 s on 4 vCPUs (Intel Xeon).", "Together these used 16 vCPU-minutes."]}}